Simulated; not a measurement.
{"formula": "PbCeN", "space_group": "P4/nmm", "property": "band gap", "method": {"name": "HSE06, without phonons or spin–orbit coupling, but for the values that name the coupling", "program": "dft", "known_error": "In our tests HSE06 closed several narrow gaps, of up to 0.3 eV, and an optical one of 0.75 eV. A zero can also be false where the real crystal has a lower symmetry."}, "notes": ["The calculation keeps the crystal's symmetry, so it could miss a gap that needs orbitals or charges to order, or atoms to pair.", "The remaining notes are on the crystal's structure and ground state.", "r²SCAN leaves the 4f electron of trivalent Ce at the Fermi level, which can make an insulator a metal. A partly filled 4f shell has several states in r²SCAN, and a calculation can end in one that is up to 0.1 eV per atom above the lowest."], "structure": {"origin_choice": 2, "cell": {"a": 4.08, "c": 8.158}, "sites": [["Pb", "2c", 0.25, 0.25, 0.4146], ["Ce", "2c", 0.25, 0.25, 0.8721], ["N", "2a", 0.75, 0.25, 0]], "relaxed_in": "r²SCAN", "starting_structure": "a calculated one from the Alexandria database"}, "values": {"band_gap_eV": 0.0, "band_gap_with_spin_orbit_eV": 0.0}, "ground_state": {"method": "r²SCAN", "program": "dft", "energy_above_hull_meV_per_atom": 0, "band_gap_eV": 0.0, "band_gap_with_spin_orbit_eV": 0.0, "magnetic_order": "none"}, "notes_on_the_results": {"notes": ["When HSE06 is made self-consistent with spin–orbit coupling, there is still no gap.", "The remaining notes are on the crystal's structure and ground state.", "Spin–orbit coupling takes the ground state's density of states at the Fermi level from 0.32 to 0.46 per eV per atom."]}, "run_times": {"this_property": ["HSE06 single point with band energies (6 atoms, 128 k-points, bands at 5 k-points): 49 s on 16 vCPUs (AMD EPYC).", "HSE06 single point (6 atoms, 128 k-points): 22 s on 16 vCPUs (Intel Xeon 6975P-C).", "r²SCAN+SOC single point with band energies (6 atoms, 192 k-points, with a search for the band edges over many further k-points): 8 s on 16 vCPUs (Intel Xeon).", "HSE06+SOC single point with band energies (6 atoms, 128 k-points, bands at 1 k-point): 4.2 min on 16 vCPUs (Intel Xeon).", "Together these used 89 vCPU-minutes."]}}